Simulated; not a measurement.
{"material": "amorphous Cu₅₆Y₂₁Si₁₅Al₈", "nominal_atomic_percent": {"Al": 8.0, "Cu": 56.0, "Si": 15.0, "Y": 21.0}, "how_its_cells_were_made": "The learned potential PET-MAD-S 1.6 cooled 6 melts of about 100 atoms (starting temperature 1800 to 2100 K) at 20 to 23 K/ps, with its pressure corrected to DFT's, to 45% of their starting temperature, and then to 300 K in a few ps. VASP, in r²SCAN at one k-point, without spin, then relaxed each glass's atoms and volume at 0 K. So fast a quench leaves more disorder than a real glass has, and the composition may really crystallise or unmix.", "cell": "Number 2 of 6. One cell's values scatter about the glass's.", "atoms_in_the_cell": {"Al": 8, "Cu": 57, "Si": 15, "Y": 21}, "structure": {"method": "A learned potential's quench, relaxed in r²SCAN by VASP.", "cubic_cell_side_angstrom": 11.749, "positions_angstrom": {"Al": [[10.33, 0.32, 1.09], [1.62, 6.01, 10.66], [6.45, 5.48, 0.34], [6.38, 6.39, 3.36], [10.28, 2.72, 11.59], [1.92, 4.36, 8.54], [3.26, 7.34, 5.96], [1.16, 5.42, 6.23]], "Cu": [[0.39, 10.64, 0.31], [10.05, 2.32, 8.97], [2.78, 10.11, 11.74], [7.49, 5.59, 9.4], [11.29, 7.73, 10.09], [6.21, 10.48, 5.24], [4.05, 5.84, 11.63], [6.94, 9.51, 2.95], [11.71, 5.18, 3.97], [0.97, 2.96, 5.43], [10.16, 9.94, 9.92], [0.77, 1.72, 0.57], [11.35, 0.56, 10.46], [0.4, 4.15, 0.6], [3.93, 6.37, 3.83], [6.73, 7.96, 8.53], [8.74, 6.52, 11.29], [1.24, 8.63, 6.57], [1.44, 6.9, 8.31], [8.77, 4.13, 7.18], [11.23, 3.81, 7.1], [7.6, 2.92, 8.97], [7.81, 5.29, 5.08], [3.54, 4.76, 6.58], [10.97, 8.69, 7.89], [8.54, 2.25, 1.45], [6.57, 1.64, 2.66], [6.65, 4.03, 2.3], [7.46, 7.96, 5.33], [8.0, 11.52, 1.83], [3.64, 0.81, 8.95], [6.27, 2.57, 0.34], [11.03, 7.52, 2.99], [9.12, 7.53, 8.97], [5.59, 6.34, 5.94], [6.32, 7.63, 10.94], [2.77, 2.0, 4.26], [4.92, 0.76, 4.3], [0.59, 3.0, 10.13], [4.24, 3.22, 8.44], [6.27, 4.4, 7.43], [2.85, 8.74, 3.68], [1.09, 8.28, 0.07], [2.45, 4.54, 4.27], [5.74, 4.08, 10.18], [2.09, 3.22, 2.22], [8.24, 2.87, 4.01], [8.18, 3.92, 11.18], [7.39, 7.54, 1.44], [1.22, 7.2, 4.54], [3.58, 1.99, 6.46], [3.36, 8.65, 8.0], [0.65, 0.51, 5.0], [3.19, 8.0, 10.52], [11.14, 6.35, 0.33], [0.86, 9.8, 4.5], [5.16, 8.37, 4.47]], "Si": [[2.14, 0.46, 10.84], [7.92, 9.29, 10.09], [8.75, 7.87, 3.39], [9.9, 4.15, 5.05], [5.46, 8.91, 6.85], [11.47, 10.6, 6.49], [0.86, 9.07, 2.25], [5.63, 1.68, 9.97], [4.26, 4.81, 2.12], [7.78, 6.37, 7.22], [4.33, 2.37, 2.36], [10.42, 11.68, 8.45], [6.89, 9.79, 0.41], [7.59, 0.47, 4.38], [4.57, 10.38, 3.35]], "Y": [[8.2, 0.43, 10.55], [11.24, 2.46, 3.07], [5.11, 10.15, 9.62], [4.5, 8.28, 1.38], [9.22, 5.18, 2.2], [3.24, 10.82, 6.0], [10.0, 10.53, 3.83], [6.16, 1.14, 7.16], [2.08, 11.71, 2.48], [8.4, 9.98, 7.24], [1.11, 1.43, 7.88], [4.99, 0.12, 0.75], [5.39, 3.64, 4.77], [3.24, 3.14, 11.32], [9.79, 8.94, 0.75], [1.28, 9.93, 9.25], [9.7, 1.49, 6.21], [1.72, 6.2, 1.94], [10.29, 6.97, 5.85], [4.5, 6.21, 8.82], [10.55, 5.08, 9.49]]}}, "density": {"method": "The volume that VASP's r²SCAN gave after the learned potential's quench.", "known_error": "Against 31 measured amorphous metals it was 3% high on average, and its root-mean-square error in a change was 9%.", "g_per_cm3": 6.27}, "resistivity": {"method": "Calculated by the Kubo–Greenwood formula, in r²SCAN without spin, by our plane-wave PAW DFT code, at 500 eV on a shifted 3×3×3 mesh. The formula's delta function is broadened to a half-width of 0.1 eV at 1/e of its height. The conductivity is averaged over the axes. The structure is VASP's relaxed one, with no thermal motion, so the temperature enters only by the Fermi function. Spin–orbit coupling, localisation beyond the cell, and a real sample's impurities, voids and surfaces are left out.", "known_error": "It narrowly missed our bar on 93 measured amorphous metals with under 40% of Mn, Fe and Co. It was about 10% low on average, and the root-mean-square error of the logarithm was 26% (32% among films), against 53% for one constant. By a split made afterwards, the 71 that are based on transition metals give 21% against 28%, with 83% of clearly different pairs in the right order, where our bar is 85%. All ten that measure over 300 µΩ cm came out at 0.4 to 0.7 of that. Only one of the 93 held nitrogen, and none was a boride or phosphide of an early transition metal.", "cautions": ["Some of these results are doubtful; see the notes after them."], "at_300_k_microohm_cm": 190.0, "at_other_broadenings_microohm_cm": {"0.05 eV": 205.0, "0.2 eV": 177.0, "0.4 eV": 165.0}, "notes_on_the_results": {"cautions": ["In this cell, the program found no broadening at which the conductivity is level at 300 K.", "Among the checked alloys that were calculated at 100 to 200 µΩ cm, one constant did as well as this method (22%), so a small difference from another such alloy may not be real."]}}, "density_of_states": {"method": "Our sums over the same levels, in r²SCAN without spin, by our plane-wave PAW DFT code, each broadened by exp(−x²/s²) with s = 0.15 eV, and counting both spins.", "known_error": "It wasn't checked against measurements. A measured Sommerfeld coefficient is larger than the bare one, by the electrons' coupling to vibrations and spins.", "at_the_fermi_level_per_ev_and_atom": 0.39}, "run_times": ["r²SCAN ground state and Kubo–Greenwood sums in our DFT code (101 atoms): 284 s on 16 vCPUs (AMD EPYC)."]}